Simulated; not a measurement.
{"formula": "BaPt3GeSb", "space_group": "Cmcm", "property": "electric field gradients and quadrupole couplings", "method": {"name": "r²SCAN", "program": "dft", "known_error": "These runs use's own PAW data, which differ from the ground state's."}, "notes": ["The gradients are for atoms at rest. Vzz is the tensor's principal value of largest size. A coupling is the size of eQVzz/h, for the isotope's tabulated quadrupole moment Q (Stone, IAEA, INDC(NDS)-0833, 2021). A site's number counts its element's sites in the structure's order.", "Spin–orbit coupling is left out, which can move the gradients at and beside Pt and Sb. In our tests it moved some heavy elements' by next to nothing, and Bi's in Bi₂Se₃ by over half."], "caution": "Some of these results are doubtful; see the notes after them.", "values": {"sites": {"Ba": {"Vzz_1e21_V_per_m2": 4.24, "asymmetry": 0.81, "isotope": "137Ba", "quadrupole_coupling_size_MHz": 24.2, "highest_NQR_line_MHz": 13.4}, "Pt1": {"Vzz_1e21_V_per_m2": -51.2, "asymmetry": 0.06, "Vzz_axis": "along b (along its bonds to Ge and Sb)"}, "Pt2": {"Vzz_1e21_V_per_m2": 23.2, "asymmetry": 0.79, "Vzz_axis": "at 59° to its shortest bond (to Ge)"}, "Ge": {"Vzz_1e21_V_per_m2": -8.74, "asymmetry": 0.7, "isotope": "73Ge", "quadrupole_coupling_size_MHz": 41.4, "highest_NQR_line_MHz": 6.62}, "Sb": {"Vzz_1e21_V_per_m2": 18.8, "asymmetry": 0.45, "isotope": "121Sb", "quadrupole_coupling_size_MHz": 246, "highest_NQR_line_MHz": 71.3}}}, "structure": {"cell": {"a": 6.879, "b": 13.29, "c": 6.575}, "sites": [["Ba", "4c", 0, 0.2307, 0.25], ["Pt", "4c", 0, 0.7362, 0.25], ["Pt", "8e", 0.2056, 0, 0], ["Ge", "4c", 0, 0.9146, 0.25], ["Sb", "4c", 0, 0.544, 0.25]], "relaxed_in": "r²SCAN", "starting_structure": "a calculated one from the Alexandria database"}, "ground_state": {"method": "r²SCAN", "program": "dft", "energy_above_hull_meV_per_atom": 91, "magnetic_order": "none"}, "notes_on_the_results": {"notes": ["By Löwdin's projections in the DFT code, Pt1's d orbitals hold 9.23 electrons, and dxy + dx²−y² − (dxz + dyz)/2 − dz² is +0.25, with z along the axis of Vzz; Pt2's d orbitals hold 9.11 electrons, and dxy + dx²−y² − (dxz + dyz)/2 − dz² is −0.19, with z along the axis of Vzz. These counts move charge from anions to cations, so they compare only between sites with like neighbours, and to about 0.03 electron. A positive imbalance makes Vzz more positive, but uneven p orbitals, which aren't counted, often outweigh it.", "The gradient at Pt1 and Pt2 is what is left of large parts that cancel.", "At Ba, Ge and Sb, a coarser mesh of k-points may change the gradient by up to a quarter, or by 0.04 × 10²¹ V/m² where it is small.", "We haven't compared a gradient at Pt1 and Pt2 with measurement, so the known error doesn't cover it.", "Where the asymmetry is near 1, Vzz's sign and axis say little."]}, "run_times": {"this_property": ["r²SCAN single point with electric field gradients (12 atoms, 640 k-points): 61 s on 4 vCPUs (Intel Xeon).", "r²SCAN single point with electric field gradients on a coarser k-mesh as a check (12 atoms, 336 k-points): 49 s on 4 vCPUs (Intel Xeon).", "r²SCAN single point (12 atoms, 336 k-points): 17 s on 16 vCPUs (Intel Xeon).", "Together these used 12 vCPU-minutes."]}}